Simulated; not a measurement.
{"formula": "La2Ge2Bi", "space_group": "Cmmm", "property": "electric field gradients and quadrupole couplings", "method": {"name": "r²SCAN+rVV10", "program": "dft", "known_error": "In our tests on 74 crystals, 83 quadrupole couplings of various elements lay typically 10% from the measured ones, and within 25% four times in five, though small ones can be far off."}, "notes": ["The gradients are for atoms at rest. Vzz is the tensor's principal value of largest size. A coupling is the size of eQVzz/h, for the isotope's tabulated quadrupole moment Q (Stone, IAEA, INDC(NDS)-0833, 2021, and for Bi arXiv:2503.19488). The gradients are calculated with harder PAW data than usual, which can change the gradients at elements other than Bi by about a tenth.", "Spin–orbit coupling is left out, which can move the gradients at and beside Bi. In our tests it moved some heavy elements' by next to nothing, and Bi's in Bi₂Se₃ by over half."], "caution": "Some of these results are doubtful; see the notes after them.", "values": {"sites": {"La": {"Vzz_1e21_V_per_m2": 4.71, "asymmetry": 0.62, "isotope": "139La", "quadrupole_coupling_size_MHz": 23.5, "highest_NQR_line_MHz": 4.82}, "Ge": {"Vzz_1e21_V_per_m2": -12.4, "asymmetry": 0.28, "isotope": "73Ge", "quadrupole_coupling_size_MHz": 58.9, "highest_NQR_line_MHz": 9.75}, "Bi": {"Vzz_1e21_V_per_m2": 96.4, "asymmetry": 0.02, "Vzz_axis": "along b (towards a neighbouring Ge)", "isotope": "209Bi", "quadrupole_coupling_size_MHz": 983, "highest_NQR_line_MHz": 164}}}, "structure": {"cell": {"a": 4.144, "b": 14.99, "c": 4.345}, "sites": [["La", "4i", 0, 0.1328, 0], ["Ge", "4j", 0, 0.2995, 0.5], ["Bi", "2c", 0.5, 0, 0.5]], "relaxed_in": "r²SCAN+rVV10", "starting_structure": "a calculated one from the Alexandria database"}, "ground_state": {"method": "r²SCAN+rVV10", "program": "dft", "energy_above_hull_meV_per_atom": 56, "magnetic_order": "none"}, "notes_on_the_results": {"notes": ["By Löwdin's projections, Bi's p orbital along the axis of Vzz holds 0.85 electrons, and the two across it 1.31 each on average. These counts move charge from anions to cations, so they compare only between sites with like neighbours, and to about 0.03 electron. In our tests such counts followed large changes of a gradient, but not always those of about 10%.", "At La and Ge, a coarser mesh of k-points may change the gradient by up to a quarter, or by 0.04 × 10²¹ V/m² where it is small."]}, "run_times": {"this_property": ["r²SCAN+rVV10 single point with electric field gradients, 2 runs (5 atoms, 800 eV cutoff): 28 s (1,350 k-points) and 44 s (2,940 k-points) on 16 vCPUs (AMD EPYC).", "r²SCAN+rVV10 single point (5 atoms, 672 k-points): 26 s on 4 vCPUs (AMD EPYC).", "Together these used 21 vCPU-minutes."]}}